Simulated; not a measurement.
{"formula": "GaAlN2", "space_group": "P3m1", "property": "Seebeck coefficient against doping and temperature", "of": {"carriers": "electrons"}, "method": {"name": "Boltzmann equation at a constant relaxation time, on HSE06's bands with spin–orbit coupling, as our own script fitted them to its levels and r²SCAN's", "program": "The DFT code and BoltzTraP2 26.3.1"}, "notes": ["BoltzTraP2 interpolated the bands from 176 k-points that symmetry leaves distinct, and misses further points near the edges by about 1 meV.", "Each mass is that of one parabolic band with as many electrons and the same conductivity or Seebeck coefficient.", "The values without an axis are for grains of all orientations side by side.", "While one sign of carrier conducts, the coefficient depends on how the relaxation time changes with energy, and not on its length. The second set of values has scattering in proportion to the density of states, which in doped crystals missed measurements by more, nearly always falling short, and sometimes had the wrong sign.", "The highest power factor is sought among the dopings of 10¹⁷ to 10²¹ per cm³ that give the coefficient the carriers' own sign, and leave the Fermi level within 0.5 eV of the gap.", "Doping only moves the Fermi level in the static crystal's bands, which is crude at 10²¹ per cm³. Phonon drag and polarons are left out, and whether the crystal can be so doped or so heated isn't calculated.", "The remaining notes are on the crystal's structure and ground state.", "The gap in r²SCAN is typically 20 to 30% too narrow, by our tests."], "caution": "Some of these results are doubtful; see the notes after them.", "structure": {"cell": {"a": 3.143, "c": 5.093}, "sites": [["Ga", "1a", 0, 0, 0], ["Al", "1b", "1/3", "2/3", 0.498], ["N", "1a", 0, 0, 0.3851], ["N", "1b", "1/3", "2/3", 0.8698]], "relaxed_in": "r²SCAN", "starting_structure": "a calculated one from the Materials Project"}, "values": {"net_doping_per_cm3": [1e+18, 1e+19, 1e+20, 1e+21], "seebeck_coefficient_microvolt_per_K": {"300 K": [-318, -139, -37, null], "600 K": [-408, -217, -72, null], "900 K": [-462, -268, -104, null]}, "seebeck_coefficient_with_scattering_by_density_of_states_microvolt_per_K": {"300 K": [-269, -102, -20, null], "600 K": [-358, -171, -42, null], "900 K": [-410, -218, -64, null]}, "seebeck_coefficient_by_axis_microvolt_per_K": {"a": {"300 K": [-318, -139, -37, null], "600 K": [-408, -217, -72, null], "900 K": [-462, -268, -104, null]}, "c": {"300 K": [-318, -140, -37, null], "600 K": [-408, -217, -73, null], "900 K": [-462, -268, -104, null]}}, "conductivity_over_relaxation_time_1e18_per_ohm_m_s": {"300 K": [0.11, 1.1, 9.5, null], "600 K": [0.1, 1.0, 9.4, null], "900 K": [0.1, 1.0, 9.2, null]}, "conductivity_over_relaxation_time_by_axis_1e18_per_ohm_m_s": {"a": {"300 K": [0.11, 1.1, 9.5, null], "600 K": [0.1, 1.0, 9.3, null], "900 K": [0.1, 0.99, 9.1, null]}, "c": {"300 K": [0.11, 1.1, 9.7, null], "600 K": [0.11, 1.0, 9.6, null], "900 K": [0.1, 1.0, 9.4, null]}}, "fermi_level_above_the_conduction_band_bottom_eV": {"300 K": [-0.03, 0.06, 0.29, null], "600 K": [-0.11, 0.02, 0.28, null], "900 K": [-0.22, -0.03, 0.26, null]}, "conductivity_mass_in_electron_masses": {"300 K": [0.26, 0.26, 0.3, null], "600 K": [0.27, 0.27, 0.3, null], "900 K": [0.28, 0.28, 0.31, null]}, "seebeck_mass_in_electron_masses": {"300 K": [0.25, 0.26, 0.27, null], "600 K": [0.26, 0.26, 0.27, null], "900 K": [0.26, 0.26, 0.27, null]}, "highest_power_factor_over_relaxation_time_1e10_W_per_m_K2_s": {"300 K": 2.1, "600 K": 5.7, "900 K": 10}, "doping_at_that_power_factor_per_cm3": {"300 K": 1e+19, "600 K": 3e+19, "900 K": 6e+19}, "seebeck_coefficient_at_that_power_factor_microvolt_per_K": {"300 K": -129, "600 K": -134, "900 K": -136}, "gap_of_these_bands_eV": 4.2}, "ground_state": {"method": "r²SCAN", "program": "dft", "energy_above_hull_meV_per_atom": 8, "magnetic_order": "none"}, "notes_on_the_results": {"notes": ["The bands are r²SCAN's, corrected by a fit to HSE06's own levels at 72 k-points. Near the edges the fit misses a point that is left out of it by about 1 meV, on average.", "The bands have a gap of 4.20 eV, against a gap of 3.39 eV in r²SCAN with spin–orbit coupling.", "Within 0.3 eV of their bottom, the conduction bands have minima at Γ (one valley).", "A null Seebeck coefficient at one doping is where the Fermi level would lie over 0.5 eV beyond the gap, which wasn't calculated."], "on_the_method": {"known_error": "In our only tests with gaps over 1 eV in r²SCAN, on three oxides and TiCoSb, whose gaps reach 2.2 eV, it fell short of all 14 measured coefficients, typically by a third."}}, "run_times": {"this_property": ["r²SCAN+SOC single point with band energies, 4 runs (4 atoms, 243 k-points): from 7 s (bands at 24 k-points) to 10 s (bands at 101 k-points) on 4 vCPUs (AMD EPYC), summing to 34 s.", "Gaussian-process model of a hybrid's correction to the bands, 3 runs: 2 s each on 4 vCPUs (AMD EPYC), summing to 6 s.", "HSE06+SOC single point with band energies, 2 runs (4 atoms, 144 k-points, light settings): 19 s (bands at 20 k-points) and 24 s (bands at 28 k-points) on 16 vCPUs (AMD EPYC).", "BoltzTraP2, band interpolation and Boltzmann transport (4 atoms, 10 bands, 176 irreducible k-points): 14 s on 4 vCPUs (AMD EPYC).", "BoltzTraP2, band interpolation and search for valleys (4 atoms, 10 bands, 176 irreducible k-points): 7 s on 4 vCPUs (AMD EPYC).", "Together these used 16 vCPU-minutes."]}}